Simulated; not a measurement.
{"material": "amorphous Sb₂₈Se₆₂Te₁₀", "nominal_atomic_percent": {"Sb": 28.0, "Se": 62.0, "Te": 10.0}, "how_its_cells_were_made": "A learned potential (a NEP) cooled 6 melts of about 100 atoms (starting temperature 1200 K) at 0.7 K/ps, under 0.3 GPa, and another, PET-MAD, annealed them. VASP, in r²SCAN+rVV10 without spin, then relaxed each glass's atoms and volume at 0 K. The melts were cooled under a load, which was chosen to bring six trial glasses near their measured densities. So fast a quench leaves more disorder than a real glass has, and the composition may really crystallise or unmix.", "cell": "Number 5 of 6. One cell's values scatter about the glass's.", "atoms_in_the_cell": {"Sb": 28, "Se": 62, "Te": 10}, "structure": {"method": "A learned potential's quench, last relaxed in r²SCAN+rVV10 by our DFT code.", "cubic_cell_side_angstrom": 14.505, "positions_angstrom": {"Sb": [[4.91, 4.62, 9.17], [4.14, 8.0, 11.04], [1.78, 9.01, 13.6], [11.69, 2.13, 8.7], [8.71, 11.22, 10.54], [9.09, 5.95, 1.74], [8.67, 0.54, 10.77], [4.79, 7.25, 2.29], [7.56, 9.06, 4.84], [8.18, 2.98, 7.52], [3.27, 12.37, 8.42], [13.55, 11.36, 2.44], [12.84, 2.8, 1.93], [14.18, 10.33, 6.3], [3.64, 10.05, 5.2], [10.74, 13.27, 4.54], [6.98, 2.95, 13.54], [1.59, 4.55, 2.59], [1.42, 1.27, 9.36], [5.57, 11.42, 12.2], [0.09, 8.05, 10.37], [8.29, 7.85, 13.03], [9.23, 0.88, 1.62], [3.42, 11.71, 0.98], [8.92, 7.44, 9.12], [1.03, 2.27, 13.54], [4.37, 1.11, 11.37], [11.98, 1.14, 12.8]], "Se": [[3.71, 0.54, 8.37], [5.44, 1.97, 5.02], [5.51, 8.94, 6.77], [3.7, 4.98, 1.27], [2.84, 7.14, 4.55], [10.2, 8.92, 7.12], [11.18, 13.66, 1.97], [14.06, 0.56, 0.24], [2.47, 2.08, 2.12], [4.32, 9.48, 14.46], [9.76, 8.38, 2.61], [1.4, 8.12, 1.62], [7.78, 0.49, 13.27], [6.75, 6.48, 0.53], [10.96, 2.85, 0.14], [13.05, 10.0, 9.45], [8.04, 5.66, 11.36], [2.29, 10.04, 11.14], [10.29, 4.33, 8.17], [9.02, 9.76, 0.8], [12.47, 6.5, 9.93], [4.5, 2.33, 13.74], [10.32, 2.57, 11.18], [2.96, 3.28, 10.62], [2.65, 6.64, 12.6], [13.67, 2.8, 11.76], [2.09, 0.32, 5.45], [9.68, 0.76, 7.73], [8.01, 11.48, 13.1], [12.01, 13.62, 10.05], [9.18, 3.63, 4.64], [7.33, 13.97, 3.15], [7.17, 9.25, 9.78], [3.85, 3.61, 5.28], [7.07, 3.11, 1.71], [0.69, 13.14, 8.2], [10.39, 8.81, 11.48], [5.95, 9.95, 3.07], [11.93, 5.29, 2.74], [10.25, 6.4, 13.98], [5.7, 5.43, 11.55], [12.91, 1.79, 6.01], [11.72, 10.82, 4.26], [4.72, 13.27, 13.81], [6.94, 2.28, 9.94], [13.72, 4.96, 8.62], [6.45, 6.1, 4.05], [14.41, 4.43, 0.48], [3.33, 6.68, 8.86], [7.23, 5.9, 7.77], [1.07, 11.49, 14.4], [12.02, 11.9, 13.29], [13.01, 13.97, 5.69], [4.3, 12.46, 6.08], [2.02, 9.72, 7.39], [1.92, 0.03, 11.67], [6.47, 12.78, 10.09], [10.42, 1.79, 3.79], [7.88, 11.59, 5.44], [13.85, 8.14, 12.87], [0.97, 11.26, 4.18], [13.5, 7.78, 5.58]], "Te": [[11.45, 9.61, 13.81], [14.0, 12.19, 10.42], [5.58, 1.13, 2.5], [11.2, 5.13, 5.21], [1.12, 0.12, 3.05], [0.57, 6.26, 6.82], [4.81, 6.47, 6.02], [9.64, 11.35, 7.32], [1.14, 2.62, 5.96], [13.47, 8.53, 1.94]]}}, "density": {"method": "The volume that VASP's r²SCAN+rVV10 gave after the learned potential's quench.", "known_error": "It was about 4% under the measured density in 32 chalcogenide glasses and films.", "g_per_cm3": 5.21}, "thermal_conductivity": {"method": "Calculated by the harmonic theory of Allen and Feldman, in r²SCAN+rVV10 without spin, by our plane-wave PAW DFT code. That relaxed the cell's atoms again at its volume, to 0.003 eV/Å, and found its force constants by perturbation theory, at 300 eV and Γ. They were interpolated to 4×4×4 wavevectors. The long-ranged forces of the Born charges are left out in this cell, where the filled and empty levels at that k-point, which may be a defect's, lie within 0.5 eV, and the levels there are smeared by 0.05 eV. A mode's diffusivity sums its couplings to the others by the heat flux, and we gave that sum's delta function a Gaussian's standard deviation of 0.33 meV, which is four spacings of the lower half of the modes. The modes have Bose–Einstein statistics, and the structure is frozen at every temperature. Anharmonicity, the long free paths of sound waves, any electrons' heat and a film's interfaces are left out.", "known_error": "It usually reads low, and it failed its check on changes. For about 35 chalcogenide glasses and films at room temperature, it gave a median of about 0.75 of the measured value, and 0.6 to 1.15 for eight in ten. Most bulk selenides read about 0.7, as did Ge₂Sb₂Te₅, the best-measured film, while one laboratory's films and two Te-rich glasses mostly read high. It followed the changes among bulk Ge–Ga–Se glasses, but among like tellurides it did worse than assuming none. Other temperatures are unchecked, and many such glasses soften or crystallise below 600 K.", "at_300_k_w_per_m_k": 0.162, "along_x_y_and_z_at_300_k_w_per_m_k": [0.176, 0.141, 0.17], "by_temperature_w_per_m_k": {"100 K": 0.147, "150 K": 0.156, "200 K": 0.16, "250 K": 0.161, "300 K": 0.162, "400 K": 0.163, "500 K": 0.164, "600 K": 0.164}}, "run_times": ["r²SCAN+rVV10 relaxation, perturbation theory and Allen–Feldman sums in our DFT code (100 atoms): 1,331 s on 16 vCPUs (AMD EPYC)."]}